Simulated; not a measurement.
{"formula": "NiPtAu2", "space_group": "R3m", "property": "Mössbauer parameters", "of": {"nucleus": "197Au"}, "method": {"name": "r²SCAN", "program": "dft", "known_error": "Those of linear gold(I) were 11 to 38% too small, and those of square-planar gold(III) up to 1.9 mm/s off, most of all where the measured one is near zero. These runs use the DFT code's usual PAW data, as the ground state did."}, "notes": ["The hyperfine field rests on the calculated magnetic order, leaves out its orbital and dipolar parts, which can be as large, and isn't given as a value. It has hardly been tested at this nucleus, and may be several times off.", "Spin–orbit coupling is left out, which can move the gradients at and beside Pt and Au. In our tests it moved some heavy elements' by next to nothing, and Bi's in Bi₂Se₃ by over half.", "The gradients are those of the magnetic state, whose order, uneven filling of the orbitals or slight distortion can give a site a gradient or an asymmetry that the structure's symmetry forbids.", "The remaining notes are on the crystal's structure and ground state.", "r²SCAN can give a metal moments that are too large, or that the real one lacks, and can choose the wrong order."], "caution": "Some of these results are doubtful; see the notes after them.", "structure": {"cell": {"a": 2.815, "c": 27.182}, "sites": [["Ni", "3a", 0, 0, 0], ["Pt", "3a", 0, 0, 0.2609], ["Au", "3a", 0, 0, 0.504], ["Au", "3a", 0, 0, 0.7444]], "relaxed_in": "r²SCAN", "starting_structure": "a calculated one from the Alexandria database"}, "values": {"sites": {"Au1": {"isomer_shift_mm_per_s": null, "quadrupole_splitting_mm_per_s": 0.62, "Vzz_1e21_V_per_m2": 5.89, "asymmetry": 0, "Vzz_axis": "along c", "contact_hyperfine_field_T": null}, "Au2": {"isomer_shift_mm_per_s": null, "quadrupole_splitting_mm_per_s": 0.39, "Vzz_1e21_V_per_m2": 3.68, "asymmetry": 0, "Vzz_axis": "along c", "contact_hyperfine_field_T": null}}}, "ground_state": {"method": "r²SCAN", "program": "dft", "energy_above_hull_meV_per_atom": 77, "magnetic_order": "antiferromagnetic"}, "notes_on_the_results": {"notes": ["The parameters are for atoms at rest. Velocities are for the γ ray of 77.3 keV. The splitting has the sign of eQVzz, for the ground level's tabulated quadrupole moment Q of +547 mb (Stone, IAEA, INDC(NDS)-0833, 2021). A site's number counts its element's sites in the structure's order.", "At Au1 the isomer shift comes out as −0.19 mm/s.", "At Au1 the calculation gives a contact hyperfine field of size 15.3 T.", "At Au2 the isomer shift comes out as +0.65 mm/s.", "At Au2, a coarser mesh of k-points changes the quadrupole splitting by 0.04 mm/s.", "At Au2 the calculation gives a contact hyperfine field of size 40.4 T.", "By Löwdin's projections in the DFT code, Au1's d orbitals hold 9.75 electrons, and dxy + dx²−y² − (dxz + dyz)/2 − dz² is −0.02, with z along the axis of Vzz; Au2's d orbitals hold 9.74 electrons, and dxy + dx²−y² − (dxz + dyz)/2 − dz² is 0.00, with z along the axis of Vzz. These counts move charge from anions to cations, so they compare only between sites with like neighbours, and to about 0.03 electron. A positive imbalance makes Vzz more positive, but uneven p orbitals, which aren't counted, often outweigh it.", "The isomer shift is against a source in Pt, from the density at the nucleus by a straight line that is fitted to the measured shifts of 12 sites. It misses those by nearly a fifth of their range, so the shift isn't given as a value."]}, "run_times": {"this_property": ["r²SCAN single point with electric field gradients (8 atoms, 4,096 k-points, spin-polarised): 82 s on 16 vCPUs (Intel Xeon).", "r²SCAN single point with electric field gradients on a coarser k-mesh as a check (8 atoms, 1,728 k-points, spin-polarised): 99 s on 16 vCPUs (Intel Xeon).", "r²SCAN single point (8 atoms, 1,728 k-points, spin-polarised): 59 s on 16 vCPUs (AMD EPYC).", "Together these used 64 vCPU-minutes."]}}